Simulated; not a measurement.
{"formula": "BiFeO3", "space_group": "R3c", "property": "the elastic constants, and the bulk, shear and Young's moduli", "method": {"name": "small strains, starting from the crystal as relaxed in AM05", "program": "VASP 6.6.1", "run_in": "AM05", "as_run": ["VASP strained the relaxed crystal, in AM05."], "by_quantity": ["bulk modulus: AM05, Hill's mean"], "in_general": "The cell is strained slightly along each independent direction, its atoms are relaxed, and the elastic constants are read from the stresses, in the ground state's own method and magnetic order. The moduli are Hill's means for a dense polycrystal at 0 K. They say how a perfect crystal gives at first, and nothing of when it yields or breaks. Our DFT code, VASP or ABINIT gives the forces and stresses, and our own scripts fit the constants to them. Outside our DFT code they also relax the atoms, and they correct VASP's stress for its cutoff."}, "notes": ["VASP strained the relaxed crystal, in AM05."], "caution": "Some of these results are doubtful; see the notes after them.", "structure": {"cell": {"a": 5.551, "c": 13.731}, "sites": [["Bi", "6a", 0, 0, 0], ["Fe", "6a", 0, 0, 0.225], ["O", "18b", 0.1034, 0.3502, 0.288]], "relaxed_in": "AM05", "starting_structure": "a measured one from the Crystallography Open Database"}, "values": {"bulk_modulus_in_GPa": 106, "shear_modulus_in_GPa": 34, "Young's_modulus_in_GPa": 91}, "notes_on_the_results": {"notes": ["Elastic constants in GPa (atoms relaxed under strains of about 1%, x along a and y in the plane of a and b): C₁₁ = 211, C₁₂ = 125, C₁₃ = 51.1, C₃₃ = 134, C₄₄ = 32.7, C₁₄ = 25.0.", "A polycrystal, by Hill's mean: bulk modulus 106 GPa, shear modulus 33.6 GPa, Young's modulus 91.2 GPa, Poisson's ratio 0.36. The crystal is so anisotropic that the mean is only a rough guide, since Reuss's and Voigt's bounds put the shear modulus between 23.7 and 43.6 GPa."]}, "run_times": {"this_calculation": ["The learned potential PET-OMat, finite-difference Hessian to precondition DFT's relaxation, 5 runs (10 atoms): 10 to 12 s each on 4 vCPUs (AMD EPYC), summing to 56 s.", "VASP, AM05 relaxation in a fixed cell for the elastic constants, 5 runs (10 atoms, 432 k-points, spin-polarised): from 2.9 min (2 steps) to 18 min (4 steps) on 16 vCPUs, summing to 55 min.", "Together these used 15 vCPU-hours."]}}